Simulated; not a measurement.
{"formula": "CrV3O8", "space_group": "Cm", "property": "relaxed structure and formation energy", "method": {"name": "r²SCAN+U (U = 1 eV on Cr and 1 eV on V)", "program": "dft", "known_error": "On oxides and halides with a U in our tests, it missed measured formation enthalpies by 0.03 eV per atom and volumes by 1% on average. Its competing phases and elements may have used any of our builds. Put on one zero, their energies agreed within 0.13 meV per atom in nine of ten, but about one magnetic run in fifty ended in another state."}, "notes": ["A learned potential took the relaxation's first steps, and DFT finished it. No distortion of lower symmetry was looked for, except any that an order of spins or orbitals brings, so the crystal may be unstable against one.", "The hull is built from a list of measured and predicted phases of these elements, in the same method. Most of those were relaxed by a learned potential and then loosely by DFT, which in a few left the potential's cell as it was.", "The energies of the metals with a U, and of O₂, F₂ and Cl₂, each have a shift that is fitted to measured formation enthalpies.", "A label such as V1 counts that element's sites, in the structure's order.", "The formation energy is relative to Cr's fitted energy, V's fitted energy and O₂'s fitted energy.", "The relaxed crystal is itself among the listed phases, one from the Materials Project.", "In our tests on oxides, the gap in r²SCAN with a U missed measured ones by 0.5 eV on average, and was about as often too wide as too narrow.", "r²SCAN+U can choose the wrong magnetic order, or give one to a crystal that really has none."], "caution": "Some of these results are doubtful; see the notes after them.", "values": {"formation_energy_eV_per_atom": -2.388, "energy_above_hull_meV_per_atom": 28, "band_gap_eV": 0.13, "gap_is_direct": false, "least_direct_gap_eV": 0.23, "density_g_per_cm3": 4.06, "volume_Å3_per_atom": 11.35, "magnetic_order": "ferromagnetic", "kind_of_order_is_decided_in_this_method": true, "net_moment_μB_per_formula_unit": 5.0, "dimensions_of_bonding": 3, "is_polar": true, "nearest_neighbours_Å": {"V–O": 1.64, "Cr–O": 1.93}, "neighbours": {"Cr": "6 O at 1.93 to 2.04 Å [CrO₆ octahedron, angles 81 to 99°]", "V1": "6 O at 1.64 to 2.31 Å [VO₆ octahedron, uneven bonds, angles 74 to 107°]", "V2 and V3": "6 O (1 at 1.67 to 1.69 and 5 at 1.92 to 2.17 Å) [VO₆ octahedron, uneven bonds, angles 75 to 103°]", "O1": "1 V at 1.64 Å and 1 Cr at 1.93 Å (V–O–Cr 172°)", "O2": "2 V at 1.69 and 2.31 Å and 1 Cr at 1.95 Å", "O3 and O6": "3 V at 1.79 to 2.03 Å", "O4": "2 V at 1.67 and 1.92 Å (171° apart)", "O5": "2 Cr at 1.93 Å and 2 V at 2.05 and 2.17 Å", "O7": "2 V at 1.93 Å and 1 Cr at 1.94 Å", "O8": "3 V (2 at 1.96 and 1 at 2.06 Å) and 1 Cr at 2.04 Å"}, "shortest_distances_of_other_pairs_Å": {"Cr–V": 3.01, "V–V": 3.02, "Cr–Cr": 3.76}, "lowest_mixture_of_other_formulas": [{"formula": "CrVO4", "space_group": "Cmcm", "share_of_atoms": 0.5, "formation_energy_eV_per_atom": -2.367, "structure_is_from": "the Materials Project"}, {"formula": "VO2", "space_group": "P2_1/c", "share_of_atoms": 0.5, "formation_energy_eV_per_atom": -2.465, "structure_is_from": "our own calculations"}], "energy_above_that_mixture_meV_per_atom": 28}, "structure": {"cell": {"a": 11.92, "b": 3.757, "c": 6.352, "beta": 106.76}, "sites": [["Cr", "2a", 0, 0, 0], ["V", "2a", 0.1068, 0, 0.5846], ["V", "2a", 0.3041, 0, 0.0112], ["V", "2a", 0.4109, 0, 0.5981], ["O", "2a", 0.0682, 0, 0.3146], ["O", "2a", 0.157, 0, 0.9638], ["O", "2a", 0.2633, 0, 0.6785], ["O", "2a", 0.3503, 0, 0.3265], ["O", "2a", 0.4652, 0, 0.9557], ["O", "2a", 0.5754, 0, 0.62], ["O", "2a", 0.841, 0, 0.0206], ["O", "2a", 0.9512, 0, 0.6654]], "relaxed_in": "r²SCAN+U (U = 1 eV on Cr and 1 eV on V)", "before_relaxation": {"source": "a calculated one from the Alexandria database", "space_group": "Cm", "cell": {"a": 12.185, "b": 3.834, "c": 6.461, "beta": 107.18}, "sites": [["Cr", "2a", 0, 0, 0], ["V", "2a", 0.1085, 0, 0.5935], ["V", "2a", 0.3056, 0, 0.0205], ["V", "2a", 0.4123, 0, 0.6046], ["O", "2a", 0.0694, 0, 0.3213], ["O", "2a", 0.1542, 0, 0.9486], ["O", "2a", 0.2602, 0, 0.672], ["O", "2a", 0.3477, 0, 0.3295], ["O", "2a", 0.4628, 0, 0.9515], ["O", "2a", 0.5756, 0, 0.6183], ["O", "2a", 0.843, 0, 0.0232], ["O", "2a", 0.9517, 0, 0.6653]]}}, "notes_on_the_results": {"notes": ["Through its 6 O, Cr shares edges with 5 V, and corners with 2 Cr (Cr–O–Cr 154°) and 2 V. Through its 6 O, V1 shares edges with 1 Cr and 3 V, and corners with 1 Cr and 3 V (V–O–V 147 to 151°). Through its 6 O, V2 shares edges with 2 Cr and 2 V, and corners with 1 Cr and 3 V (V–O–V 154 to 171°). Through its 6 O, V3 shares edges with 2 Cr and 3 V, and corners with 4 V (V–O–V 147 to 171°).", "Learned potentials relaxed some other structures of this formula and put them higher, and DFT didn't calculate them, so one may still be lower. The nearest are in space groups P-1 and C2/m, and are estimated to lie about 55 and 185 meV per atom higher.", "Occupations of the d shells' natural orbitals, out of 1 for each spin, with U = 1 eV on Cr and 1 eV on V: Cr, majority 0.96, 0.95, 0.94, 0.33, 0.30 and minority 0.25, 0.23, 0.10 × 2, 0.09; V1, majority 0.60, 0.36 × 2, 0.33, 0.31 and minority 0.32, 0.29, 0.24, 0.22, 0.15; V2, majority 0.79, 0.36, 0.32, 0.30, 0.27 and minority 0.32, 0.28, 0.21, 0.19, 0.13; V3, majority 0.90, 0.35, 0.33, 0.29, 0.26 and minority 0.30, 0.26, 0.21, 0.20, 0.10.", "The electrons with a U may settle in several states, and this is the lowest that a search found in this cell.", "The band gap is indirect, from the zone-boundary point k = (0.5, 0.5, −0.5) to a point near k = (0.99, 0.31, −0.5). Both edges of the gap belong to the majority spin. The least direct gap within one spin lies at a point near k = (0.74, 0.37, −0.48). Here k is in the reciprocal axes of the conventional cell."]}, "run_times": {"relaxation_and_ground_state": ["The learned potential PET-OMat, first guess at the structure, which DFT may not use (12 atoms): 12 s on 4 vCPUs (AMD EPYC).", "r²SCAN+U single point, 8 runs (12 atoms): from 9 s (36 k-points, spin-polarised, light settings) to 26 s (160 k-points, spin-polarised, light settings) on 4 vCPUs (AMD EPYC), summing to 2.7 min.", "r²SCAN+U single point, 14 runs (spin-polarised): from 11 s (12 atoms, 192 k-points, light settings) to 66 s (48 atoms, 40 k-points, light settings) on 16 vCPUs, summing to 6.0 min.", "r²SCAN+U search for the lowest filling of the orbitals, 2 runs (12 atoms, spin-polarised, light settings): 17 s (30 k-points) and 79 s (16 k-points) on 4 vCPUs (AMD EPYC).", "r²SCAN+U relaxation, 3 runs (spin-polarised): from 18 s (12 atoms, 135 k-points, 7 steps) to 73 s (24 atoms, 80 k-points, 8 steps) on 16 vCPUs (AMD EPYC), summing to 2.6 min.", "r²SCAN+U single point, 2 runs (24 atoms, spin-polarised, light settings): 37 s (80 k-points) and 62 s (72 k-points) on 16 vCPUs (AMD EPYC).", "r²SCAN+U single point (24 atoms, 80 k-points, spin-polarised, light settings): 15 s on 16 vCPUs (AMD EPYC).", "r²SCAN+U single point with band energies, 3 runs (12 atoms, 288 k-points, spin-polarised): from 17 s (bands at 30 k-points) to 30 s (bands at 284 k-points) on 16 vCPUs (AMD EPYC), summing to 68 s.", "Together these used 3.4 vCPU-hours."]}}